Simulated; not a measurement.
{"formula": "YFe2AsN", "space_group": "Cmcm", "property": "Bader charges", "method": {"name": "r²SCAN, with Bader's analysis of the density", "program": "our DFT code", "known_error": "In our tests on over 100 crystals, our DFT code's and VASP's mean charges of an element differed by 0.01 e in the median, and by about 0.3 e at most, in perchlorates, where our DFT code's match a calculation with all the electrons."}, "notes": ["A Bader charge is not an oxidation state: in a salt it's usually smaller, and in an alloy it also counts how the atoms share the space.", "Our own script averages the atoms' charges, and gives any maximum of the density on a bond between two like atoms of a non-metal or metalloid to those atoms.", "Electrons between the atoms, as in an electride, count as an atom's unless the density has a maximum there.", "The remaining notes are on the crystal's structure and ground state.", "r²SCAN can give a metal moments that are too large, or that the real one lacks, and can choose the wrong order."], "structure": {"cell": {"a": 3.539, "b": 11.036, "c": 7.206}, "sites": [["Y", "4c", 0, 0.4657, 0.25], ["Fe", "8f", 0, 0.168, 0.044], ["As", "4c", 0, 0.7349, 0.25], ["N", "4a", 0, 0, 0]], "relaxed_in": "r²SCAN", "starting_structure": "a calculated one, made by putting other elements into a structure from the Materials Project or the Crystallography Open Database and relaxing it with the learned potential PET-OMat"}, "values": {"mean_charges_e": {"Y": 1.87, "Fe": 0.48, "As": -1.11, "N": -1.73}, "mean_basin_volumes_Å3": {"Y": 13.9, "Fe": 11.6, "As": 19.5, "N": 13.6}}, "ground_state": {"method": "r²SCAN", "program": "our DFT code", "energy_above_hull_meV_per_atom": 27, "magnetic_order": "antiferromagnetic"}, "run_times": {"this_property": ["Our DFT code, r²SCAN single point with Bader charges (20 atoms, 300 k-points, spin-polarised): 85 s on 16 vCPUs (AMD EPYC)."]}}